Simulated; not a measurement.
{"material": "Ge/Si₀.₅Ge₀.₄₆₈₇₅Sn₀.₀₃₁₂₅ on Ge(110)", "family": "junctions of silicon, germanium and tin", "design": {"substrate": "Ge", "face": "110", "first": "Ge", "second": "Si0.5Ge0.46875Sn0.03125"}, "junction": "Ge/Si₀.₅Ge₀.₄₆₈₇₅Sn₀.₀₃₁₂₅ on Ge(110)", "substrate": "Ge", "face": "110", "method": "VASP. Each layer is strained to the substrate's lattice and relaxed in r²SCAN+rVV10. Its band edges are HSE06's, plus the shift that spin–orbit coupling gives the valence edge in r²SCAN. A superlattice of the two, relaxed in r²SCAN, lines them up. An alloy's conduction edge is the centre of its lowest unfolded valley. Its valence edge comes from the centre of its cell's three top levels, split again by the standard three-band formula, with its parents' calculated splitting under this strain and the cell's own strength of spin–orbit coupling.", "check_against_measurements": {"summary": "Against 19 measured junctions on (001), the barrier for holes missed by 0.10 eV on average, which passed narrowly. Most were measured by only one laboratory each, 17 have pure silicon as one side, and only three differ in tin, by up to 10%. The four barriers for electrons all join silicon to alloys with at most 35% germanium, so those in germanium-rich or tin alloys are unchecked, as are junctions of germanium with its tin alloys, the (110) face and the gaps.", "properties": {"barrier for holes": {"bar": "met", "least_change_taken_as_resolved": "0.2 eV"}, "barrier for electrons": {"bar": "missed, with only four measured junctions against the six needed, though those were 0.05 eV off on average", "least_change_taken_as_resolved": "0.2 eV"}}}, "limits": "The atoms are at rest and the interfaces abrupt. Each layer is taken as coherent and uniform, whether or not it could be grown so. This method's gaps are mostly too small, by up to about 0.3 eV in cubic III–V compounds, 0.5 in cubic II–VI ones and 0.9 in ZnO, so it can close a narrow gap that is really open. Against the centre of the top levels in cells of 256 atoms, in r²SCAN without spin–orbit coupling, an alloy's valence edge was mostly within 0.04 eV, but up to 0.12 too low in alloys of very unlike anions, whose highest, partly localised level lay up to 0.18 above it. The small cell also mixes the valleys, so the conduction edge can lie 0.3 eV above the cell's lowest level, and is then uncertain by about 0.1.", "definition": "A barrier is the step in energy that a carrier meets in passing from the first layer into the second, as the mean of the superlattice's two interfaces. For electrons it is the second layer's conduction edge less the first's, and for holes the first layer's valence edge less the second's.", "barriers_eV": {"HSE06": {"electrons": -0.118, "holes": 0.23}, "HSE06 with spin–orbit coupling": {"electrons": -0.118, "holes": 0.295}}, "alignment_as_calculated": "of type II, with electrons in the second layer and holes in the first, whose edges lie 0.60 eV apart, though its smaller barrier is near enough to zero for the method's error to change the type", "first_layer": {"material": "Ge", "cell": "four atoms", "unstrained_a_by_Vegards_law_A": 5.65, "mean_strain_in_plane_percent": 0.0, "strain_along_growth_axis_percent": -0.0, "mean_tensile_stress_in_plane_GPa": -0.1, "mean_bond_lengths_A": {"Ge–Ge": 2.447}, "band_gap_eV": {"HSE06": 0.812, "HSE06 with spin–orbit coupling": 0.716}, "HSE06_valleys_above_conduction_edge_eV": {"L": [-0.0, -0.0, 0.0, 0.0], "Γ": [0.09], "Δ": [0.24, 0.24, 0.24], "X": [0.44, 0.44, 0.44]}, "r2SCAN_splitting_of_top_two_valence_bands_eV": 0.0, "structure_before_relaxing": {"cell_A": [[3.995, 0.0, 0.0], [0.0, 5.65, 0.0], [0.0, 0.0, 3.995]], "symbols": ["Ge", "Ge", "Ge", "Ge"], "positions_A": [[0.0, 0.0, 0.999], [0.0, 1.412, 2.996], [1.998, 2.825, 2.996], [1.998, 4.238, 0.999]]}, "structure_after_relaxing": {"cell_A": [[3.995, 0.0, 0.0], [0.0, 5.65, 0.0], [0.0, 0.0, 3.995]], "symbols": ["Ge", "Ge", "Ge", "Ge"], "positions_A": [[0.0, 0.0, 0.999], [0.0, 1.412, 2.996], [1.998, 2.825, 2.996], [1.998, 4.238, 0.999]]}}, "second_layer": {"material": "Si0.5Ge0.46875Sn0.03125", "cell": "one special quasirandom structure of 32 atoms", "unstrained_a_by_Vegards_law_A": 5.569, "mean_strain_in_plane_percent": 1.45, "strain_along_growth_axis_percent": -0.84, "mean_tensile_stress_in_plane_GPa": 3.0, "mean_bond_lengths_A": {"Ge–Ge": 2.464, "Ge–Sn": 2.586, "Si–Ge": 2.421, "Si–Si": 2.38, "Si–Sn": 2.544}, "band_gap_eV": {"HSE06": 0.924, "HSE06 with spin–orbit coupling": 0.894}, "HSE06_valleys_above_conduction_edge_eV": {"Δ": [0.0, 0.0, 0.02], "X": [0.12, 0.13, 0.05], "L": [0.14, 0.14, 0.37, 0.37], "Γ": [1.03]}, "splitting_of_top_two_valence_bands_from_its_parents_under_this_strain_eV": 0.142, "small_cells_own_highest_level_above_the_valence_edge_eV": 0.018, "structure_before_relaxing": {"cell_A": [[7.99, 0.0, 0.0], [0.0, 11.3, 0.0], [0.0, 0.0, 7.808]], "symbols": ["Si", "Si", "Si", "Si", "Ge", "Ge", "Si", "Si", "Si", "Ge", "Ge", "Si", "Ge", "Si", "Ge", "Si", "Si", "Ge", "Si", "Ge", "Sn", "Si", "Si", "Ge", "Si", "Si", "Ge", "Ge", "Ge", "Ge", "Ge", "Ge"], "positions_A": [[0.0, 0.0, 0.976], [0.0, 1.412, 2.928], [1.998, 2.825, 2.928], [1.998, 4.238, 0.976], [0.0, 0.0, 4.88], [0.0, 1.412, 6.832], [1.998, 2.825, 6.832], [1.998, 4.238, 4.88], [0.0, 5.65, 0.976], [0.0, 7.062, 2.928], [1.998, 8.475, 2.928], [1.998, 9.888, 0.976], [0.0, 5.65, 4.88], [0.0, 7.062, 6.832], [1.998, 8.475, 6.832], [1.998, 9.888, 4.88], [3.995, 0.0, 0.976], [3.995, 1.412, 2.928], [5.993, 2.825, 2.928], [5.993, 4.238, 0.976], [3.995, 0.0, 4.88], [3.995, 1.412, 6.832], [5.993, 2.825, 6.832], [5.993, 4.238, 4.88], [3.995, 5.65, 0.976], [3.995, 7.062, 2.928], [5.993, 8.475, 2.928], [5.993, 9.888, 0.976], [3.995, 5.65, 4.88], [3.995, 7.062, 6.832], [5.993, 8.475, 6.832], [5.993, 9.888, 4.88]]}, "structure_after_relaxing": {"cell_A": [[7.99, 0.0, 0.0], [0.0, 11.3, 0.0], [0.0, 0.0, 7.81]], "symbols": ["Si", "Si", "Si", "Si", "Ge", "Ge", "Si", "Si", "Si", "Ge", "Ge", "Si", "Ge", "Si", "Ge", "Si", "Si", "Ge", "Si", "Ge", "Sn", "Si", "Si", "Ge", "Si", "Si", "Ge", "Ge", "Ge", "Ge", "Ge", "Ge"], "positions_A": [[0.03, 0.019, 1.004], [0.015, 1.446, 2.895], [1.957, 2.866, 2.902], [1.984, 4.265, 0.978], [0.031, 0.006, 4.848], [0.015, 1.445, 6.864], [2.013, 2.868, 6.864], [1.997, 4.194, 4.882], [0.033, 5.616, 0.949], [0.016, 7.021, 2.88], [2.012, 8.473, 2.895], [1.996, 9.956, 0.976], [0.03, 5.618, 4.911], [0.016, 7.019, 6.882], [1.948, 8.474, 6.866], [1.909, 9.815, 4.879], [3.963, 0.034, 0.95], [3.982, 1.525, 2.819], [6.034, 2.814, 2.897], [6.01, 4.268, 0.978], [3.971, 0.008, 4.911], [3.982, 1.528, 6.949], [5.979, 2.816, 6.868], [5.993, 4.188, 4.882], [3.965, 5.622, 1.004], [3.977, 7.04, 2.896], [5.976, 8.414, 2.893], [5.991, 9.956, 0.976], [3.964, 5.617, 4.85], [3.977, 7.042, 6.863], [6.038, 8.415, 6.869], [6.082, 9.812, 4.879]]}}, "superlattice_before_relaxing": {"cell_A": [[7.99, 0.0, 0.0], [0.0, 11.3, 0.0], [0.0, 0.0, 31.6]], "symbols": ["Ge", "Ge", "Ge", "Ge", "Ge", "Ge", "Ge", "Ge", "Ge", "Ge", "Ge", "Ge", "Ge", "Ge", "Ge", "Ge", "Ge", "Ge", "Ge", "Ge", "Ge", "Ge", "Ge", "Ge", "Ge", "Ge", "Ge", "Ge", "Ge", "Ge", "Ge", "Ge", "Ge", "Ge", "Ge", "Ge", "Ge", "Ge", "Ge", "Ge", "Ge", "Ge", "Ge", "Ge", "Ge", "Ge", "Ge", "Ge", "Ge", "Ge", "Ge", "Ge", "Ge", "Ge", "Ge", "Ge", "Ge", "Ge", "Ge", "Ge", "Ge", "Ge", "Ge", "Ge", "Si", "Si", "Si", "Si", "Ge", "Ge", "Si", "Si", "Si", "Ge", "Ge", "Si", "Ge", "Si", "Ge", "Si", "Si", "Ge", "Si", "Ge", "Sn", "Si", "Si", "Ge", "Si", "Si", "Ge", "Ge", "Ge", "Ge", "Ge", "Ge", "Si", "Si", "Si", "Si", "Ge", "Ge", "Si", "Si", "Si", "Ge", "Ge", "Si", "Ge", "Si", "Ge", "Si", "Si", "Ge", "Si", "Ge", "Sn", "Si", "Si", "Ge", "Si", "Si", "Ge", "Ge", "Ge", "Ge", "Ge", "Ge"], "positions_A": [[7.99, 0.0, 0.999], [7.99, 1.412, 2.996], [1.998, 2.825, 2.996], [1.998, 4.238, 0.999], [7.99, 0.0, 4.994], [7.99, 1.412, 6.992], [1.998, 2.825, 6.992], [1.998, 4.238, 4.994], [7.99, 0.0, 8.989], [7.99, 1.412, 10.987], [1.998, 2.825, 10.987], [1.998, 4.238, 8.989], [7.99, 0.0, 12.984], [7.99, 1.412, 14.982], [1.998, 2.825, 14.982], [1.998, 4.238, 12.984], [7.99, 5.65, 0.999], [7.99, 7.062, 2.996], [1.998, 8.475, 2.996], [1.998, 9.888, 0.999], [7.99, 5.65, 4.994], [7.99, 7.062, 6.992], [1.998, 8.475, 6.992], [1.998, 9.888, 4.994], [7.99, 5.65, 8.989], [7.99, 7.062, 10.987], [1.998, 8.475, 10.987], [1.998, 9.888, 8.989], [7.99, 5.65, 12.984], [7.99, 7.062, 14.982], [1.998, 8.475, 14.982], [1.998, 9.888, 12.984], [3.995, 0.0, 0.999], [3.995, 1.412, 2.996], [5.993, 2.825, 2.996], [5.993, 4.238, 0.999], [3.995, 0.0, 4.994], [3.995, 1.412, 6.992], [5.993, 2.825, 6.992], [5.993, 4.238, 4.994], [3.995, 0.0, 8.989], [3.995, 1.412, 10.987], [5.993, 2.825, 10.987], [5.993, 4.238, 8.989], [3.995, 0.0, 12.984], [3.995, 1.412, 14.982], [5.993, 2.825, 14.982], [5.993, 4.238, 12.984], [3.995, 5.65, 0.999], [3.995, 7.062, 2.996], [5.993, 8.475, 2.996], [5.993, 9.888, 0.999], [3.995, 5.65, 4.994], [3.995, 7.062, 6.992], [5.993, 8.475, 6.992], [5.993, 9.888, 4.994], [3.995, 5.65, 8.989], [3.995, 7.062, 10.987], [5.993, 8.475, 10.987], [5.993, 9.888, 8.989], [3.995, 5.65, 12.984], [3.995, 7.062, 14.982], [5.993, 8.475, 14.982], [5.993, 9.888, 12.984], [0.03, 0.019, 16.984], [0.015, 1.446, 18.876], [1.957, 2.866, 18.882], [1.984, 4.265, 16.959], [0.031, 0.006, 20.828], [0.015, 1.445, 22.844], [2.013, 2.868, 22.844], [1.997, 4.194, 20.862], [0.033, 5.616, 16.929], [0.016, 7.021, 18.861], [2.012, 8.473, 18.876], [1.996, 9.956, 16.957], [0.03, 5.618, 20.892], [0.016, 7.019, 22.862], [1.948, 8.474, 22.847], [1.909, 9.815, 20.859], [3.963, 0.034, 16.93], [3.982, 1.525, 18.8], [6.034, 2.814, 18.878], [6.01, 4.268, 16.958], [3.971, 0.008, 20.891], [3.982, 1.528, 22.93], [5.979, 2.816, 22.849], [5.993, 4.188, 20.862], [3.965, 5.622, 16.984], [3.977, 7.04, 18.877], [5.976, 8.414, 18.873], [5.991, 9.956, 16.957], [3.964, 5.617, 20.83], [3.977, 7.042, 22.844], [6.038, 8.415, 22.85], [6.082, 9.812, 20.86], [0.03, 0.019, 24.794], [0.015, 1.446, 26.686], [1.957, 2.866, 26.692], [1.984, 4.265, 24.768], [0.031, 0.006, 28.638], [0.015, 1.445, 30.654], [2.013, 2.868, 30.654], [1.997, 4.194, 28.672], [0.033, 5.616, 24.739], [0.016, 7.021, 26.671], [2.012, 8.473, 26.685], [1.996, 9.956, 24.766], [0.03, 5.618, 28.701], [0.016, 7.019, 30.672], [1.948, 8.474, 30.657], [1.909, 9.815, 28.669], [3.963, 0.034, 24.74], [3.982, 1.525, 26.61], [6.034, 2.814, 26.688], [6.01, 4.268, 24.768], [3.971, 0.008, 28.701], [3.982, 1.528, 30.74], [5.979, 2.816, 30.659], [5.993, 4.188, 28.672], [3.965, 5.622, 24.794], [3.977, 7.04, 26.687], [5.976, 8.414, 26.683], [5.991, 9.956, 24.767], [3.964, 5.617, 28.64], [3.977, 7.042, 30.653], [6.038, 8.415, 30.66], [6.082, 9.812, 28.669]]}, "superlattice_after_relaxing": {"cell_A": [[7.99, 0.0, 0.0], [0.0, 11.3, 0.0], [0.0, 0.0, 31.6]], "symbols": ["Ge", "Ge", "Ge", "Ge", "Ge", "Ge", "Ge", "Ge", "Ge", "Ge", "Ge", "Ge", "Ge", "Ge", "Ge", "Ge", "Ge", "Ge", "Ge", "Ge", "Ge", "Ge", "Ge", "Ge", "Ge", "Ge", "Ge", "Ge", "Ge", "Ge", "Ge", "Ge", "Ge", "Ge", "Ge", "Ge", "Ge", "Ge", "Ge", "Ge", "Ge", "Ge", "Ge", "Ge", "Ge", "Ge", "Ge", "Ge", "Ge", "Ge", "Ge", "Ge", "Ge", "Ge", "Ge", "Ge", "Ge", "Ge", "Ge", "Ge", "Ge", "Ge", "Ge", "Ge", "Si", "Si", "Si", "Si", "Ge", "Ge", "Si", "Si", "Si", "Ge", "Ge", "Si", "Ge", "Si", "Ge", "Si", "Si", "Ge", "Si", "Ge", "Sn", "Si", "Si", "Ge", "Si", "Si", "Ge", "Ge", "Ge", "Ge", "Ge", "Ge", "Si", "Si", "Si", "Si", "Ge", "Ge", "Si", "Si", "Si", "Ge", "Ge", "Si", "Ge", "Si", "Ge", "Si", "Si", "Ge", "Si", "Ge", "Sn", "Si", "Si", "Ge", "Si", "Si", "Ge", "Ge", "Ge", "Ge", "Ge", "Ge"], "positions_A": [[7.992, 0.016, 0.997], [7.988, 1.414, 3.006], [1.999, 2.824, 2.992], [1.988, 4.227, 0.978], [7.99, 0.003, 5.005], [7.991, 1.417, 7.003], [1.997, 2.834, 6.997], [1.997, 4.244, 4.99], [7.991, 0.008, 9.006], [7.99, 1.417, 11.01], [1.998, 2.832, 11.009], [1.997, 4.24, 9.003], [7.993, 0.004, 13.012], [8.0, 1.403, 15.028], [2.002, 2.845, 15.033], [1.997, 4.241, 13.015], [7.993, 5.654, 1.002], [7.989, 7.077, 2.994], [2.002, 8.488, 2.992], [1.996, 9.898, 0.986], [7.991, 5.662, 4.994], [7.991, 7.065, 7.0], [1.997, 8.48, 7.002], [1.999, 9.89, 5.001], [7.991, 5.654, 9.0], [7.99, 7.063, 10.999], [1.997, 8.476, 11.002], [1.998, 9.892, 9.003], [7.993, 5.663, 13.007], [8.0, 7.067, 15.018], [2.0, 8.51, 15.032], [1.999, 9.884, 13.002], [3.993, 0.033, 1.006], [3.997, 1.407, 3.025], [5.991, 2.83, 2.998], [6.003, 4.228, 0.983], [3.995, 0.003, 5.018], [3.995, 1.421, 7.006], [5.994, 2.833, 6.997], [5.994, 4.245, 4.995], [3.995, 0.007, 9.0], [3.996, 1.419, 10.993], [5.993, 2.835, 11.002], [5.994, 4.242, 8.999], [3.994, 0.002, 12.98], [3.986, 1.396, 14.983], [5.989, 2.815, 15.002], [5.994, 4.24, 13.009], [3.992, 5.638, 0.996], [3.997, 7.064, 2.992], [5.988, 8.492, 2.999], [5.993, 9.896, 0.99], [3.995, 5.659, 4.998], [3.995, 7.065, 7.004], [5.993, 8.478, 7.003], [5.991, 9.89, 5.006], [3.995, 5.654, 9.006], [3.996, 7.064, 11.009], [5.994, 8.479, 10.995], [5.993, 9.893, 8.999], [3.993, 5.661, 13.019], [3.986, 7.055, 15.043], [5.991, 8.48, 15.002], [5.992, 9.883, 12.995], [0.029, 0.005, 16.987], [0.017, 1.446, 18.865], [1.955, 2.867, 18.884], [1.99, 4.275, 16.979], [0.032, 0.006, 20.816], [0.015, 1.442, 22.834], [2.014, 2.861, 22.839], [1.998, 4.185, 20.864], [0.031, 5.614, 16.925], [0.018, 7.006, 18.862], [2.009, 8.461, 18.878], [1.998, 9.947, 16.969], [0.032, 5.606, 20.891], [0.016, 7.015, 22.854], [1.948, 8.471, 22.835], [1.908, 9.814, 20.851], [3.965, -0.002, 16.923], [3.98, 1.532, 18.763], [6.035, 2.809, 18.873], [6.003, 4.278, 16.973], [3.969, 0.009, 20.863], [3.982, 1.52, 22.916], [5.977, 2.809, 22.843], [5.992, 4.179, 20.859], [3.966, 5.629, 16.988], [3.976, 7.037, 18.88], [5.981, 8.397, 18.869], [5.991, 9.949, 16.964], [3.963, 5.609, 20.825], [3.977, 7.039, 22.831], [6.039, 8.413, 22.837], [6.082, 9.812, 20.846], [0.03, 0.013, 24.778], [0.016, 1.443, 26.662], [1.956, 2.86, 26.671], [1.984, 4.262, 24.755], [0.03, 0.004, 28.611], [0.009, 1.456, 30.609], [2.012, 2.849, 30.609], [1.998, 4.187, 28.644], [0.032, 5.612, 24.729], [0.017, 7.018, 26.66], [2.013, 8.472, 26.669], [1.995, 9.952, 24.752], [0.029, 5.604, 28.683], [0.007, 7.012, 30.641], [1.944, 8.439, 30.607], [1.907, 9.817, 28.651], [3.962, 0.026, 24.729], [3.98, 1.517, 26.603], [6.033, 2.804, 26.672], [6.008, 4.264, 24.758], [3.97, 0.007, 28.71], [3.99, 1.543, 30.743], [5.982, 2.823, 30.639], [5.991, 4.184, 28.649], [3.964, 5.618, 24.778], [3.976, 7.036, 26.665], [5.974, 8.41, 26.674], [5.991, 9.952, 24.756], [3.964, 5.605, 28.607], [3.984, 7.049, 30.595], [6.04, 8.407, 30.638], [6.082, 9.817, 28.658]]}, "run_times": ["r²SCAN+rVV10 relaxation of a strained layer in VASP, 2 runs (4 to 32 atoms): 65 to 1,674 s each on 16 vCPUs (AMD EPYC, Intel Xeon).", "r²SCAN and HSE06 levels of a strained layer in VASP, 2 runs (4 to 32 atoms): 246 to 1,163 s each on 16 vCPUs (Intel Xeon).", "r²SCAN levels of a strained layer, without and with spin–orbit coupling, in VASP, 2 runs (4 to 32 atoms): 62 to 556 s each on 16 vCPUs (Intel Xeon).", "r²SCAN relaxation of the superlattice in VASP (128 atoms): 1,234 s on 60 vCPUs (AMD EPYC)."]}